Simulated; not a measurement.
{"formula": "CuGaRhO4", "space_group": "P4_122", "property": "magnetic ordering temperature, exchange couplings and magnons", "method": {"name": "r²SCAN+U (U = 3 eV on Cu) fit to collinear orders' energies, with a classical Monte Carlo", "program": "The DFT code and UppASD 6.0.2", "known_error": "Our tests had too few crystals with such spins to give its error."}, "notes": ["These values belong to the calculated collinear order, which may well not be the real one, and another order would have others.", "The couplings are from the energies of collinear orders, with the relaxed crystal held. 20 runs were made, in cells of up to 56 atoms. The k-meshes have 32 to 64 points.", "Without a U, this fit gave KCuF₃ five times its measured temperature, so with spins on Cu its temperatures may be far too high.", "The model leaves out anisotropy, which can hold a collinear order against a small gain.", "The Curie–Weiss temperature is much rougher than an ordering temperature, and can have the wrong sign where couplings compete.", "A coupling's neighbours are the number of such pairs that an atom of its first site has, on average.", "With the same couplings, quantum spins S would have mean-field and Curie–Weiss temperatures (S + 1)/S times as large as these classical ones.", "With a U the couplings and magnons may still be too strong. Classical spins order too low, which can hide that in the temperature.", "The remaining notes are on the crystal's structure and ground state.", "In our tests on ten oxides and oxychlorides of divalent Cu, the gap in r²SCAN with a U missed measured ones by 0.4 eV on average, and was from 1.0 too narrow to 0.4 too wide.", "r²SCAN+U can choose the wrong magnetic order, or give one to a crystal that really has none.", "Where Cu is beyond divalent, the gap and the moments can be false: r²SCAN with a U gave both to LaCuO₃, whose films are paramagnetic metals (Wang et al., arXiv:2504.07369, 2025)."], "caution": "Some of these results are doubtful; see the notes after them.", "structure": {"cell": {"a": 6.106, "c": 7.922}, "sites": [["Cu", "4c", 0.252, 0.252, 0.375], ["Ga", "4a", 0, 0.2458, 0], ["Rh", "4b", 0.5, 0.247, 0], ["O", "8d", 0.0318, 0.245, 0.7499], ["O", "8d", 0.2445, 0.462, 1.0049]], "relaxed_in": "r²SCAN+U (U = 3 eV on Cu)", "starting_structure": "a calculated one from the Open Quantum Materials Database"}, "values": {"curie_temperature_K": null, "mean_field_temperature_K": null, "curie_weiss_temperature_K": 19, "model_keeps_the_order": false, "magnon_bandwidth_meV": null, "mean_spins_with_what_they_induce_μB": {"Cu": 1.0}, "chief_couplings": [{"pair": "Cu–Cu", "distance_Å": 3.62, "neighbours": 2, "J_meV": 0.98}, {"pair": "Cu–Cu", "distance_Å": 5.83, "neighbours": 2, "J_meV": 0.4}, {"pair": "Cu–Cu", "distance_Å": 5.86, "neighbours": 4, "J_meV": 0.45}, {"pair": "Cu–Cu", "distance_Å": 5.88, "neighbours": 2, "J_meV": -0.48}, {"pair": "Cu–Cu", "distance_Å": 6.11, "neighbours": 4, "J_meV": 0.19}, {"pair": "Cu–Cu", "distance_Å": 6.67, "neighbours": 2, "J_meV": 1.38}, {"pair": "Cu–Cu", "distance_Å": 7.1, "neighbours": 4, "J_meV": -0.59}]}, "ground_state": {"method": "r²SCAN+U", "program": "dft", "energy_above_hull_meV_per_atom": 25, "magnetic_order": "ferromagnetic", "kind_of_order_is_decided_in_this_method": false}, "notes_on_the_results": {"notes": ["Some of its fitted couplings may be false, so none of these values can be relied on.", "They are fitted to E = −Σ J e·e over pairs of unit vectors, so a positive J favours parallel spins. There are 10 couplings, out to 7.1 Å, which take in those of longer bonds. Of the couplings, 3 are too small to tell from none, and taken as none. The fit misses the energies by 0.28 meV per spin, where those energies span 8.0 meV per spin. So large a misfit could hide weak couplings that matter, so the results are rough.", "All of one atom's couplings add up to: Cu +4.80 meV.", "Cooled in UppASD, the model ends in another collinear order, 0.85 meV per spin below this order. That gain is 26.1% of the cooled state's energy. In that state the Cu–Cu pairs at 5.88 Å that are parallel in this order have a mean cosine of −1.00, and the Cu–Cu pairs at 7.10 Å that are parallel in this order have a mean cosine of 0.00.", "In a classical Monte Carlo (UppASD) the cooled state orders at 16 K, against 25 K in mean field. Since that state isn't the collinear order that was calculated, neither of its temperatures is given as a value.", "The fit has strong couplings of opposite signs at about 5.8 Å. They may stand in for a longer bond that it lacks, in which case its ordering temperature and magnons may be far off.", "The remaining notes are on the crystal's structure and ground state.", "The magnetic order is undecided, since the lowest states are too close to rank with confidence.", "The gap depends on the order: in r²SCAN+U and on the same k-points, another state, with opposed spins and no net moment, has a gap that is 0.18 eV wider."]}, "run_times": {"this_property": ["r²SCAN+U single point, 19 runs (spin-polarised): from 23 s (28 atoms, 64 k-points) to 1.7 min (56 atoms, 36 k-points) on 16 vCPUs, summing to 16 min.", "r²SCAN+U single point (28 atoms, 64 k-points, spin-polarised): 61 s on 4 vCPUs (AMD EPYC).", "UppASD, classical Heisenberg Monte Carlo temperature scan with the model's ground state (4 spins and 40 couplings per cell, supercells of some thousands of spins): 25 s on 16 vCPUs (Intel Xeon).", "Together these used 4.4 vCPU-hours."]}}